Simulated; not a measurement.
{"formula": "La2Ga6Sn", "space_group": "P-3m1", "property": "orbital make-up of the electronic states", "method": {"name": "r²SCAN, with Löwdin's projections of the states", "program": "our DFT code", "known_error": "In our tests on 61 crystals, our DFT code and VASP agreed within 0.05 eV on a centre and 1 point on a share nine times in ten, but another choice of orbitals often changes a share by 10 to 60% of itself, and typically moves a centre by 0.1 eV, or by 0.3 for an early metal's d and 0.7 for a metal's p."}, "notes": ["Our DFT code projects the states on free atoms' orbitals, made orthogonal by Löwdin's method, and our own script averages over energy, so counts and shares are approximate.", "A shell's centre is the mean energy of the middle 80% of its filled states, over all its element's atoms, and its marks are the means around their 10% and 90% points. Its count includes its share of the bonds, so a formally empty shell has one too.", "Energies are from the Fermi level, and states are counted down to −12 eV, or −17 for La 5d, Ga 4s, Ga 4p, Sn 5s and Sn 5p. A shell may have gaps between its marks, so its centre is a mean and needn't be a level. Weight in a distant band can pull a mark far out, and the centre too.", "Densities of states are of both spins, and are converged to about 5%, except beside narrow peaks and in dips. Those at the Fermi level are averaged over about 0.1 eV, so beside a steep edge they take in its tail.", "The rest of the states lies in shells that aren't named, such as most elements' outer s, or in no orbital, as between the atoms. Most metals' empty p shells aren't projected on, so their neighbours' counts and shares take in part of that weight.", "The d shell of La is wide enough to take in part of the neighbours' states, so its weight in the filled states and at the Fermi level can be too high.", "The f shell of La is empty in the free atom, so its count is mixed in from other states, and its weight in the filled states and at the Fermi level depends much on the projection.", "These states are calculated without spin–orbit coupling, which would split Sn 5p.", "The remaining notes are on the crystal's structure and ground state.", "r²SCAN puts grey tin, the reference for Sn, about 0.1 eV per atom too far below white tin, the metal (against the real difference in Mehl et al., arXiv:2010.07168). So a metal's formation energy can be about 0.1 eV too high for each Sn atom, as our fit to measured intermetallics also finds, with a wide scatter. That changes its energy above the hull only where elemental Sn is a competing phase."], "structure": {"cell": {"a": 6.21, "c": 5.819}, "sites": [["La", "2d", "1/3", "2/3", 0.1445], ["Ga", "6i", 0.1859, 0.8141, 0.6507], ["Sn", "1a", 0, 0, 0]], "relaxed_in": "r²SCAN", "starting_structure": "a calculated one from the Alexandria database"}, "values": {"filled_shells": {"La 5d": {"electrons_per_atom": 2.2, "centre_eV": -2.59, "lower_mark_eV": -7.3, "upper_mark_eV": -0.5}, "La 4f": {"electrons_per_atom": 0.2, "centre_eV": -1.56, "lower_mark_eV": -4.8, "upper_mark_eV": -0.2}, "Ga 4s": {"electrons_per_atom": 1.1, "centre_eV": -6.33, "lower_mark_eV": -9.6, "upper_mark_eV": -2.0}, "Ga 4p": {"electrons_per_atom": 2.0, "centre_eV": -3.4, "lower_mark_eV": -8.3, "upper_mark_eV": -0.8}, "Sn 5s": {"electrons_per_atom": 1.2, "centre_eV": -7.88, "lower_mark_eV": -10.2, "upper_mark_eV": -2.9}, "Sn 5p": {"electrons_per_atom": 2.4, "centre_eV": -3.72, "lower_mark_eV": -7.4, "upper_mark_eV": -1.3}}, "states_at_the_fermi_level_per_eV_per_atom": 0.37, "mean_states_per_eV_per_atom_in_ranges_from_the_fermi_level": {"−1.5 to 0 eV": 0.42, "−0.3 to 0 eV": 0.34, "0 to 0.3 eV": 0.47, "0 to 1.5 eV": 0.59}, "shares_at_the_fermi_level_percent": {"Ga 4p": 40, "La 5d": 29, "Ga 4s": 9, "La 4f": 8, "Sn 5p": 5, "Sn 5s": 4, "the rest": 5}, "states_at_the_fermi_level_per_eV_per_atom_of_its_element": {"La 5d": 0.48, "La 4f": 0.13, "Ga 4s": 0.052, "Ga 4p": 0.22, "Sn 5s": 0.14, "Sn 5p": 0.16}}, "ground_state": {"method": "r²SCAN", "program": "our DFT code", "energy_above_hull_meV_per_atom": 80, "magnetic_order": "none"}, "notes_on_the_results": {"notes": ["Within 1.5 eV of the Fermi level the density of states, per eV and atom and averaged over about 0.1 eV, is highest (0.97) at the upper end of that range. Within 1.5 eV of the Fermi level it is lowest (0.31) at −0.50 eV."]}, "run_times": {"this_property": ["Our DFT code, r²SCAN single point with density of states (9 atoms, 294 k-points, 1,584-point k-mesh for the density of states): 20 s on 16 vCPUs (AMD EPYC)."]}}